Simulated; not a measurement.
{"formula": "Hf2RuPt", "space_group": "Cmcm", "property": "Bader charges", "method": {"name": "r²SCAN, with Bader's analysis of the density", "program": "our DFT code", "known_error": "In our tests on over 100 crystals, our DFT code's and VASP's mean charges of an element differed by 0.01 e in the median, and by about 0.3 e at most, in perchlorates, where our DFT code's match a calculation with all the electrons."}, "notes": ["Sites are numbered by element in the order of the structure's list, and are given only where an element's atoms differ by 0.05 e or more.", "A Bader charge is not an oxidation state: in a salt it's usually smaller, and in an alloy it also counts how the atoms share the space.", "Our own script averages the atoms' charges, and gives any maximum of the density on a bond between two like atoms of a non-metal or metalloid to those atoms.", "Electrons between the atoms, as in an electride, count as an atom's unless the density has a maximum there.", "The values leave out spin–orbit coupling."], "values": {"mean_charges_e": {"Hf": 1.73, "Ru": -1.4, "Pt": -2.07}, "charges_of_unlike_sites_e": {"Hf1": 1.65, "Hf2": 1.82}, "mean_basin_volumes_Å3": {"Hf": 13.0, "Ru": 20.8, "Pt": 24.9}}, "structure": {"cell": {"a": 3.298, "b": 19.64, "c": 4.418}, "sites": [["Hf", "4c", 0, 0.0573, 0.25], ["Hf", "4c", 0, 0.8091, 0.25], ["Ru", "4c", 0, 0.4404, 0.25], ["Pt", "4c", 0, 0.6689, 0.25]], "relaxed_in": "r²SCAN", "starting_structure": "a calculated one from the Alexandria database"}, "ground_state": {"method": "r²SCAN", "program": "our DFT code", "energy_above_hull_meV_per_atom": 52, "magnetic_order": "none"}, "run_times": {"this_property": ["Our DFT code, r²SCAN single point with Bader charges (8 atoms, 640 k-points): 45 s on 4 vCPUs (AMD EPYC)."]}}